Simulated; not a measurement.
{"formula": "Ag2InBS4", "space_group": "I-4", "property": "point defect", "of": {"defect": "Eu on Ag's site", "site": ["Ag", "2c", 0, 0.5, 0.25]}, "method": {"name": "r²SCAN supercell at one k-point, searched from several starting structures in PBEsol, corrected for its size, and set against HSE06's band edges", "program": "VASP 6.6.1, with our DFT code for the band edges and the permittivity, and pydefect 0.10.1 for the correction", "known_error": "Levels of a 4f shell weren't checked against measurement, but in r²SCAN Eu's lay 1.1 and 2.9 eV nearer the valence band, in two crystals, than an empirical model of spectra puts them; formation energies were 0.5 eV off for Schottky and Frenkel pairs, nearly all in halides, and a like calculation of neutral oxygen vacancies was 0.8 eV off."}, "notes": ["Each charge's spin was set by Hund's rule. Only the nearest neighbours are listed, so longer bonds may be left out.", "The remaining notes are on the crystal's structure and ground state.", "r²SCAN puts Cu's and Ag's filled d levels too high, so such a compound's gap is typically 0.6 to 1.1 eV too narrow, and can close."], "caution": "Some of these results are doubtful; see the notes after them.", "structure": {"cell": {"a": 5.657, "c": 10.108}, "sites": [["Ag", "2a", 0, 0, 0], ["Ag", "2c", 0, 0.5, 0.25], ["In", "2b", 0, 0, 0.5], ["B", "2d", 0, 0.5, 0.75], ["S", "8g", 0.1993, 0.2954, 0.6437]], "relaxed_in": "r²SCAN", "starting_structure": "a calculated one, made by putting other elements into a structure from the Materials Project or the Crystallography Open Database and relaxing it with the learned potential PET-OMat"}, "values": {"stable_charges": null, "transition_levels": null, "formation_energy_with_fermi_level_at_valence_band_top_eV": null, "formation_energy_with_fermi_level_in_mid_gap_eV": null}, "ground_state": {"method": "r²SCAN", "program": "our DFT code", "energy_above_hull_meV_per_atom": 23, "magnetic_order": "none"}, "notes_on_the_results": {"notes": ["Charges from +2 to −2 were calculated, in a supercell of 48 atoms whose images lie 10.3 Å apart. There, at one mean-value k-point, away from Γ, VASP relaxed 18 defect structures with PBEsol, and then, with r²SCAN, the best at each charge that the defect held. A relaxation stops, often at its first step in the second functional, once it is predicted to gain under 4 meV more in the first or 8 meV in the second, and that gain is counted. One that runs out of steps may have up to 50 meV left. The size correction (after Kumagai and Oba) uses a static permittivity of 9.6 to 10.1 by axis. Of two sites it is on the one that is lowest at a charge of +2, by 0.49 eV in PBEsol. Its other charges were started only there, and on another site its levels may differ.", "The band edges are HSE06's, by our DFT code, 2.1 eV apart. Aligned by the mean electrostatic potential, HSE06's valence-band top lies 0.50 eV below r²SCAN's, and its conduction-band bottom 0.19 eV above r²SCAN's, whose gap is 1.46 eV with the supercell's settings. Unless it is said below, a deep level stays put while those edges move, so its depth changes by that edge's shift.", "The defect's levels aren't settled, since at a charge of −1 and −2 the whole cell rearranged. Started from the same rearrangement, the perfect supercell gains nothing that matters in PBEsol, so the rearrangement is the defect's own, and reaches too far for this cell.", "The study goes on without counting those runs of the defect, so none of the numbers below is settled. That leaves no calculated state at a charge of −1 and −2, though one there may be stable. It may lie far lower, so any formation energy below may be far too high, and any charge beyond those that were calculated is a guess. As the Fermi level rises through the gap, the defect's charge goes from +1 to 0. (+1/0) isn't settled: at a charge of 0, a further electron may well be held like the one before it, but this method can't show by how much. It isn't known whether the defect can turn negative.", "At a charge of +1, with seven unpaired electrons and 98% of the atoms' spin on one Eu, it has 4 S at 2.81 to 2.88 Å, where Ag had 4 S at 2.62 Å, and lies 0.5 Å off the site.", "Formation energy, not settled: 1.34 eV with the Fermi level in mid-gap (0.26 eV at the valence-band top and 2.38 eV or less at the conduction-band bottom), under the conditions of growth that favour the defect most, with chemical potentials, counted from the elements at 0 K, of −4.55 eV for Eu and 0.00 eV for Ag, in equilibrium with elemental Ag, solid AgBS₂ (structure by analogy) and solid EuB₂S₄ from the Materials Project. These energies put the crystal 23 meV per atom above its competing phases of other formulas, which is within the functional's error, so it is taken as level with them, which narrows the chemical potentials' range or fixes them.", "At a charge of −1 and −2 at least one starting structure didn't settle, or rearranged the whole cell, and is left out. Where Eu has a partly filled d or f shell, its levels are less sure, since r²SCAN misplaces such a shell. Spin–orbit coupling is left out, though it is strong in the f shell of Eu.", "These further numbers aren't settled. States at a charge of −1 and −2 aren't counted, since the whole cell rearranged. If they are counted, then by r²SCAN's own states, at +1, 0, −1 and −2, (+1/−1) lies 0.25 eV below the conduction-band bottom, (+1/0) lies 0.01 eV inside the conduction band and the uncounted state at a charge of −2 misses being stable by 0.57 eV."]}, "run_times": {"this_property": ["Our DFT code, r²SCAN single point (8 atoms, 4×4×4 k-mesh): 4 s on 4 vCPUs (AMD EPYC 9R45).", "Our DFT code, HSE06 single point with band energies (8 atoms, 5×5×5 k-mesh, bands at 2 k-points): 61 s on 16 vCPUs (AMD EPYC).", "Our DFT code, r²SCAN single point with band energies (8 atoms, 5×5×5 k-mesh, bands at 4 k-points): 8 s on 4 vCPUs (AMD EPYC).", "Our DFT code, r²SCAN DFPT Γ-point phonons, permittivity and Born charges with their ground state (8 atoms, 5×5×5 k-mesh, further k-points of its own for the field's response): 37 s on 16 vCPUs (AMD EPYC).", "pydefect, finite-size charge corrections, 16 runs: 1 to 3 s each on 4 vCPUs, summing to 36 s.", "Its runs, timed or not, include those on the perfect crystal, and any on an element, but not those behind its hull of competing phases."]}}